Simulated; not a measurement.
{"subject": "Segregation of Cu in place of Al to the coincidence interface of Al3Sc(111) with Ta-terminated WC-type TaN(0001)", "series": ["Guests in place of Al at the coincidence interface of Al3Sc(111) with Ta-terminated WC-type TaN(0001), in which the guest changes", "Cu in place of Al at the interfaces of Al3Sc (L12), in which the other material or the faces that meet changes"], "method": "Plane-wave PAW r²SCAN, at a cutoff of 510 eV, with no spin–orbit coupling, zero-point energy or entropy. The periodic cell has 156 sites and one guest for every 0.87 nm² of the interface, 10.0 Å from its images. Its size is fixed, and its second interface, whose atoms are held, is 14.3 Å away across the Al3Sc. The learned potential PET-MAD proposed forms at the interface from 20 starts. r²SCAN relaxed 2 of those forms, mostly the likeliest to be lowest. The perfect crystal, in a cell of 108 sites, was searched likewise. Throughout, the perfect crystal included, the guest replaces one Al atom. It may prefer another sort of site, which isn't compared here. A guest beside a vacancy wasn't tried, and a large one may lie lower there. Nor was it tried on the sites of the TaN or inside that, where it may lie lower. Relaxations ran to 0.015 eV/Å, looser than the program's default, on 4 k-points with a Gaussian smearing of 0.25 eV. Each energy is a single point on 27 k-points, at a smearing of 0.15 eV, with a search for lower electronic states, extrapolated to no smearing. In those the program solves a few k-points and interpolates to the rest, which isn't its default, and the search's trials take a coarser mesh. The other cells' meshes are about as dense. The other methods are such single points on r²SCAN's lowest structures, scaled to their own volume of Al3Sc: PBEsol (480 eV, lengths × 0.9961) and RPBE (480 eV, lengths × 1.0128). Neighbours are an element's atoms up to 1.25 times as far as its nearest. A Bader charge is left out where the program warned that the basins are ill-defined. A segregation energy is a form's energy less that of the guest's lowest form in the perfect crystal, so a negative one means that the interface binds it. Whether the guest would dissolve or precipitate isn't tested.", "known_errors": "In our tests on 6 cases at interfaces, twice the area moved the lowest segregation energy by 0.04 eV on average (8% of the mean size, and at most 0.11 eV), and the change in the work of separation by 0.07 eV on average (8% of the mean size, and at most 0.18 eV). Harder searches on other potentials found a form over 0.05 eV lower, in the bulk or at the interface, in none of 20 random cases, and on the faces in 4 of 20. None of those tests had a compound wire or SiO2. ", "lab_check": "Too few measurements could be compared to pass or fail our segregation energies at interfaces. Against the only one, a loosely measured enthalpy at Al's interface with Al₂O₃, r²SCAN bound the guest too weakly, by 57% of the measured size.", "clean_interface": {"method": "r²SCAN", "surface_cells_of_wire_and_partner": [1, 4], "angle_between_their_shortest_lattice_vectors_deg": 0.0, "wire_strain_percent": 0, "partner_principal_strains_percent": [-1.6, -1.6], "wire_thickness_A": 14.3, "partner_thickness_A": 11.1, "wire_atoms_in_a_full_layer": 12, "wire_atoms_added_at_the_interface": 0, "wires_outer_layers": [{"atoms": 12, "spacing_from_the_partners_first_layer_A": 2.37}], "pairs_across_the_interface": {"Al-N": {"shortest_A": 3.78}, "Al-Ta": {"shortest_A": 2.82, "within_3.49_A": {"pairs_per_nm2": 31.1, "mean_A": 2.85}}, "Sc-N": {"shortest_A": 4.02}, "Sc-Ta": {"shortest_A": 3.06, "within_4.08_A": {"pairs_per_nm2": 10.4, "mean_A": 3.06}}}, "work_of_separation_J_m2": 4.36, "work_of_parting_one_layer_within_the_wire_J_m2": 2.73, "found_by": "learned potentials' searches over translations and the number of the wire's formula units, with the lowest forms relaxed in r²SCAN. The orientation and termination were chosen, and the interface was kept sharp."}, "in_the_perfect_crystal": [{"form": "in place of Al", "r²SCAN": {"site_without_the_guest": {"neighbours": "4 Sc at a mean 2.89 Å and 8 Al at a mean 2.89 Å", "Voronoi_volume_A3": 17.1}, "guest_to_neighbours_A": {"Al": [2.82, 2.82, 2.82, 2.82, 2.82, 2.82, 2.82, 2.82], "Sc": [2.92, 2.92, 2.92, 2.92]}, "guest_Voronoi_volume_A3": 16.4, "largest_move_of_the_host_A": 0.07, "guest_Bader_charge_e": -0.93}}], "at_the_interface": [{"form": "in place of Al, 3.6 Å from the plane", "such_places_per_nm2": 10.37, "r²SCAN": {"site_without_the_guest": {"neighbours": "4 Sc at a mean 2.88 Å and 8 Al at a mean 2.92 Å", "Voronoi_volume_A3": 17.3}, "guest_to_neighbours_A": {"Al": [2.77, 2.77, 2.8, 2.8, 2.84, 2.84, 3.04, 3.04], "Sc": [2.86, 2.88, 2.91, 2.91]}, "guest_Voronoi_volume_A3": 16.7, "largest_move_of_the_host_A": 0.1, "segregation_energy_eV": 0.29}}, {"form": "in place of Al, 1.1 Å from the plane", "such_places_per_nm2": 10.37, "r²SCAN": {"site_without_the_guest": {"neighbours": "3 Ta at a mean 2.85 Å, 6 Al at a mean 2.93 Å, 3 Sc at a mean 2.92 Å and 1 N at a mean 3.78 Å", "Voronoi_volume_A3": 17.4}, "guest_to_neighbours_A": {"Al": [2.78, 2.78, 2.87, 2.87, 2.94, 2.94], "Ta": [2.83, 2.87, 2.87], "Sc": [2.9, 2.9, 2.96], "N": [3.8]}, "guest_Voronoi_volume_A3": 16.8, "largest_move_of_the_host_A": 0.07, "segregation_energy_eV": 0.75}}], "lowest_form": {"segregation_energy_eV": {"r²SCAN": 0.29, "PBEsol": 0.29, "RPBE": 0.29}, "agreement": "The methods agree on the sign. In r²SCAN, PBEsol and RPBE the guest prefers the bulk. They span 0.00 eV, or 0% of the largest."}, "cohesion": {"method": "The cell is parted between its two materials by 13 Å of vacuum, with a dipole correction, and relaxed. The change in the work of separation is the guest's energy on the faces less that in its lowest form at the interface (Rice and Wang's measure), so a positive one strengthens it and a negative one embrittles it. This is ideal brittle parting, with no plasticity, and it matters only as far as the guest gathers there. r²SCAN relaxed 2 of the potential's forms on the faces. The two materials stay joined at the cell's second interface.", "lab_check": "This sort missed its lab check, of the sign of a guest's effect on adhesion. With the guest in the lowest form that counted on either face, r²SCAN (in some cases r²SCAN+rVV10) had the right sign in 12 of 13 cases where it lowers a measured adhesion, and in 6 of 11 where it raises one (3 of 11 before we found values on oxides' faces unsound, and stopped counting them). With the guest kept on the wire's face those were 9 of 13 and 9 of 11. Most of the measurements are loose, and a bare face can be far more reactive than a real one.", "doubts": ["Some of these results are doubtful; see the notes after them."], "with_the_guest_on_the_face_of_the_wire": {"form": "in place of Al, 2.5 Å beneath the outermost plane of the face of Al3Sc", "r²SCAN": {"site_without_the_guest": {"neighbours": "8 Al at a mean 2.92 Å and 4 Sc at a mean 2.88 Å", "Voronoi_volume_A3": 17.3}, "guest_to_neighbours_A": {"Al": [2.79, 2.79, 2.83, 2.84, 2.87, 2.87, 2.87, 2.88], "Sc": [2.88, 2.91, 2.92, 2.93]}, "guest_Voronoi_volume_A3": 16.6, "largest_move_of_the_host_A": 0.12, "guest_Bader_charge_e": -0.94, "change_in_work_function_eV": -0.03, "segregation_energy_eV": 0.47}, "change_in_work_of_separation_eV_per_guest": {"r²SCAN": 0.18, "PBEsol": 0.17, "RPBE": 0.18}, "at_this_coverage": {"r²SCAN": {"J_m2": 0.03, "percent_of_the_clean_work": 0.8}}, "agreement": "The methods agree on the sign. In r²SCAN, PBEsol and RPBE it raises the work of this parting, which may not be the easiest. They span 0.01 eV, or 6% of the largest."}, "with_the_guest_on_the_face_of_the_other_material": "No form there counted, so there's no value, though that parting may be the easier one.", "notes_on_the_results": {"doubts": ["In r²SCAN, on the faces, the cell without the guest is magnetic, which may be an artefact.", "The clean Al3Sc parts more easily within itself, so this isn't where the joint would break, and its own atoms may also gain by staying on the other face."]}}, "structure": {"about": "The lowest form at the interface, relaxed in r²SCAN, in Å, from the guest outwards. The interface is normal to z.", "cell": [[8.669, 5.005, 0.0], [-8.669, 5.005, 0.0], [-2.89, 1.668, 25.415]], "atoms": "Cu 0.00 0.00 0.00; Al 0.02 1.62 -2.24; Al -1.40 -0.82 -2.24; Al 1.42 -2.41 0.07; Al 2.80 -0.01 0.07; Al -2.84 -0.01 0.05; Al -1.41 2.47 0.05; Sc -1.42 0.82 2.34; Sc 1.47 -0.85 -2.33; Sc -1.44 -2.52 0.10; Sc 1.47 2.52 0.10; Al -0.01 -1.68 2.54; Al 1.46 0.85 2.54; Al 2.90 1.65 -2.29; Al 0.02 -3.34 -2.29; Al -2.89 1.67 -2.31; Al -2.84 -1.69 2.56; Al 0.05 3.31 2.56; Al 2.94 -1.70 2.57; Al 0.01 -1.68 -4.65; Al 1.46 0.83 -4.66; Sc -1.42 0.82 -4.67; Sc -4.31 -0.84 -2.30; Al -2.87 -3.34 -2.30; Al 1.46 4.15 -2.30; Al 2.90 -3.34 -2.29; Al 4.35 -0.84 -2.29; Al -4.32 -2.49 0.06; Al 0.00 4.99 0.05; Sc 4.34 0.82 2.33; Sc -4.33 2.50 0.09; Al -1.43 -4.15 2.56; Al 2.88 3.31 2.56; Al -4.31 0.86 2.56; Al -2.90 3.31 2.56; Ta 1.46 -0.84 4.80; Ta 0.02 1.66 4.89; Ta -1.42 -0.85 4.90; Al 0.02 3.32 -4.65; Al -2.86 -1.68 -4.65; Al -5.74 -0.01 0.05; Al 2.92 -1.68 -4.66; Al 5.80 -0.03 0.05; Ta -2.87 1.66 4.89; Ta 2.91 1.66 4.89; Ta 0.02 -3.35 4.89; Al -4.32 0.83 -4.66; Al 2.91 3.32 -4.66; Sc 4.35 0.82 -4.68; Sc 1.46 -4.18 -4.68; Ta -1.43 4.16 4.81; Ta -4.31 -0.85 4.81; N 1.46 0.82 6.34; N 0.02 -1.68 6.34; N -1.42 0.82 6.36; Ta 4.35 -0.85 4.90; Al 0.00 0.00 -7.03; N 0.02 3.33 6.34; N -2.87 -1.68 6.34; N 2.90 -1.68 6.34; Al -1.43 2.47 -7.03; Al -2.85 0.00 -7.02; Al 2.93 0.00 -7.03; Al 1.46 -2.54 -7.03; Sc -7.21 0.83 2.33; Al 5.79 -1.68 -4.66; Sc 1.46 2.49 -7.06; Sc -1.43 -2.52 -7.06; Sc 7.24 -0.85 -2.30; N -2.87 3.33 6.34; N -4.31 0.82 6.34; Ta -5.76 1.66 4.90; N 4.35 0.82 6.36; Ta 5.80 1.66 4.90; Ta 1.46 -0.85 7.77; Ta 0.02 1.66 7.78; Ta -1.43 -0.85 7.78; Ta -2.87 1.66 7.78; Ta 2.91 1.66 7.78; Ta 0.02 -3.35 7.78; Al 4.35 2.47 -7.03; Al 0.03 -5.01 -7.03; Al 7.24 0.82 -4.66; Sc 4.35 -2.52 -7.06; N -5.76 -1.68 6.34; Ta -7.21 -0.84 4.90; Ta -1.43 4.16 7.77; Ta -4.31 -0.85 7.77; Ta 1.46 4.16 7.78; Ta 4.35 -0.85 7.78; Al 5.78 0.00 -7.03; Al -5.78 0.00 -7.03; N -1.43 0.82 9.24; N 1.46 0.82 9.23; N 0.02 -1.68 9.23; Sc 1.46 -0.85 -9.32; N -7.21 0.82 6.36; Al -0.04 1.62 -9.51; Al -1.43 -0.78 -9.51; N 7.24 0.82 6.34; N 0.02 3.33 9.23; N -2.87 -1.68 9.23; Ta -5.76 1.66 7.78; N 2.91 -1.68 9.23; Ta 5.80 1.66 7.78; Al -2.81 1.62 -9.51; Al 2.97 1.62 -9.51; Al 0.08 -3.38 -9.51; N -2.87 3.33 9.23; N -4.31 0.82 9.23; N 4.35 0.82 9.24; Sc -4.32 -0.85 -9.32; Al 4.35 -0.78 -9.51; Al 2.85 -3.38 -9.51; Ta 0.02 1.66 10.69; Ta -1.43 -0.85 10.69; Ta 1.46 -0.85 10.69; N -5.76 -1.68 9.23; Ta -2.87 1.66 10.69; Ta 2.91 1.66 10.69; Ta 0.02 -3.35 10.69; Al 5.74 1.62 -9.51; Ta -1.43 4.16 10.69; Ta -4.32 -0.85 10.69; Ta 1.46 4.16 10.69; Ta 4.35 -0.85 10.69; N -7.20 0.82 9.24; N 7.24 0.82 9.23; Sc 7.24 -0.85 -9.32; Ta 0.02 -0.01 -11.83; Al -7.21 -0.78 -9.51; Ta 1.46 2.49 -11.78; Ta -1.43 -2.52 -11.78; Ta -1.43 2.49 -11.83; Ta -2.87 -0.01 -11.83; Ta 2.91 -0.01 -11.83; Ta 1.46 -2.52 -11.83; N -1.43 0.82 12.12; N 1.46 0.81 12.13; N 0.03 -1.68 12.13; Ta -5.76 1.66 10.69; Ta 5.80 1.66 10.69; N 0.01 3.33 12.13; N -2.88 -1.68 12.13; N 2.90 -1.68 12.13; Ta 4.35 -2.52 -11.78; Ta 4.35 2.49 -11.83; Ta 0.02 -5.02 -11.83; N -2.86 3.33 12.13; N -4.32 0.81 12.13; N 4.35 0.82 12.12; Ta -5.76 -0.01 -11.83; Ta 5.80 -0.01 -11.83; N -5.75 -1.68 12.13; N -7.21 0.82 12.12; N 7.24 0.81 12.13"}, "run_times": ["relaxations with the learned potential PET-MAD, which propose the guest's sites, 3 runs (108 to 156 atoms): 73 to 201 s each on 16 vCPUs (AMD EPYC, Intel Xeon).", "r²SCAN relaxation, 10 runs (108 to 156 atoms): 73 to 1,326 s each on 8 vCPUs (AMD EPYC, Intel Xeon).", "r²SCAN single point, with a search for lower electronic states, in the DFT code, 2 runs (108 atoms): 355 to 1,145 s each on 8 vCPUs (AMD EPYC, Intel Xeon).", "PBEsol stresses of the perfect crystal, for its lattice, in the DFT code (4 atoms): 5 s on 16 vCPUs (AMD EPYC).", "PBEsol single point, with a search for lower electronic states, in the DFT code, 2 runs (108 atoms): 137 to 152 s each on 8 vCPUs (AMD EPYC, Intel Xeon).", "RPBE stresses of the perfect crystal, for its lattice, in the DFT code (4 atoms): 5 s on 16 vCPUs (AMD EPYC).", "RPBE single point, with a search for lower electronic states, in the DFT code, 2 runs (108 atoms): 129 to 166 s each on 8 vCPUs (AMD EPYC).", "r²SCAN single point, with a search for lower electronic states, in the DFT code, 3 runs (156 atoms): 873 to 1,156 s each on 16 vCPUs (AMD EPYC, AMD EPYC 9755).", "PBEsol single point, with a search for lower electronic states, in the DFT code, 2 runs (156 atoms): 27 to 45 s each on one H100.", "PBEsol single point, with a search for lower electronic states, in the DFT code (156 atoms): 716 s on 16 vCPUs (Intel Xeon).", "RPBE single point, with a search for lower electronic states, in the DFT code, 2 runs (156 atoms): 26 to 46 s each on one H100.", "RPBE single point, with a search for lower electronic states, in the DFT code (156 atoms): 567 s on 16 vCPUs (AMD EPYC).", "r²SCAN single point, with a search for lower electronic states, in the DFT code (156 atoms): 251 s on one H200.", "r²SCAN single point, with a search for lower electronic states, in the DFT code, 2 runs (156 atoms): 277 to 313 s each on one H100.", "PBEsol single point, with a search for lower electronic states, in the DFT code (156 atoms): 45 s on one H200.", "RPBE single point, with a search for lower electronic states, in the DFT code (156 atoms): 47 s on one H200."]}